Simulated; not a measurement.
{"formula": "SrPd2As2", "space_group": "I4/mmm", "property": "optical response and colour of a metal", "method": {"name": "r²SCAN", "program": "dft", "known_error": "In our tests on 21 metals, its reflectance near 633 nm missed the measured one by 4 percentage points in the median, but by 19 to 28 in copper, TiN and AuAl₂, and in an earlier test by 38 in VN."}, "notes": ["The spectrum is that of independent particles, without local fields or spin–orbit coupling. The free electrons' damping isn't calculated, but taken as 0.1 eV. The transitions between bands are smeared by 0.1 eV, and their lifetimes, which would smooth peaks and dips, are left out.", "A reflectance is a flat surface's at normal incidence, and the colour is that of its mirror reflection in daylight. They and ε are means over polarisations. The film is free-standing and has that mean ε, and the sunlight is AM1.5G. The sphere is far smaller than the wavelength, and a value for a range is a mean over photon energy. The dip is the lowest clear local minimum from 390 to 750 nm, and its place is only rough.", "The lowest plasmon is taken as the first energy at which ε₁ rises through zero with an ε₂ under 2, or under 5 if that zero is sharp. The strongest peak of energy loss can lie far higher. Over 8 eV ε₁ often grazes zero, so the plasmon can be many eV wide, and another zero could have counted. Its energy hasn't been tested against measurement.", "The remaining notes are on the crystal's structure and ground state.", "A crystal with this formula and space group has been made, but this one began from another, predicted structure, and needn't have the same arrangement of atoms."], "caution": "The crystal's structure or ground state is in some doubt; see the notes after the results.", "structure": {"cell": {"a": 4.72, "c": 9.391}, "sites": [["Sr", "2a", 0, 0, 0], ["Pd", "4e", 0, 0, 0.349], ["As", "4d", 0, 0.5, 0.25]], "relaxed_in": "r²SCAN", "starting_structure": "a calculated one from the Alexandria database"}, "values": {"unscreened_plasma_energy_of_free_electrons_eV": 4.59, "least_unscreened_plasma_energy_over_polarisations_eV": 2.94, "polarisation_of_plasmon_and_onset": "across c", "lowest_plasmon_eV": 11.23, "interband_onset_eV": null, "reflectance_percent": {"450 nm": 40, "550 nm": 43, "633 nm": 51, "650 nm": 54}, "permittivity_at_633_nm": {"ε1": -2.9, "ε2": 7.8}, "dip_in_reflectance": {"wavelength_nm": 580, "reflectance_percent": 41}, "interband_ε2": {"0.5 eV": 76, "0.75 eV": 25, "1 eV": 15, "1.25 eV": 12, "1.5 eV": 9.6, "2 eV": 7.5, "3 eV": 6.9, "5 eV": 7.6}, "plasmonic_quality_−ε1/ε2_at_633_nm": 0.37, "colour_CIELAB": {"L*": 72, "a*": 1, "b*": 3, "C*": 3}, "sunlight_absorbed_by_an_opaque_piece_percent": 40, "daylight_through_a_10_nm_film_percent": 43, "width_of_hyperbolic_range_eV": 0.0, "absorption_of_a_small_sphere_in_water_um2_per_um3": {"400 to 700 nm": 28, "700 to 1350 nm": 6.5}, "mean_interband_ε2_from_800_to_2500_nm": 21}, "ground_state": {"method": "r²SCAN", "program": "dft", "energy_above_hull_meV_per_atom": 106, "magnetic_order": "none"}, "notes_on_the_results": {"notes": ["The free electrons' plasma energy is 4.59 eV (5.2 across c and 2.9 along c). The plasmon is given for light polarised across c, where the crystal conducts best. That polarisation's ε₁ first rises through zero at 3.15 eV, but with an ε₂ of 7.2 that is too damped to count as a plasmon. The lowest zero that is sharp, or has little loss, is the plasmon at 11.23 eV.", "Up to 8 eV, the mean ε₂ of the transitions between bands has local peaks of 10 at 2.4 eV, 8.6 at 3.7 eV and 8.1 at 5.1 eV. For light polarised across c, the ε₂ of the transitions between bands is already over 1 at 0.3 eV, the lowest energy that is looked at, so no onset is given. A clear window, in which it stays under 1 just above the plasmon, is looked for only where the plasmon lies under 5 eV.", "At 633 nm, by axis, ε is −4.8 + 6.6i across c and 0.96 + 10i along c. Depending on the polarisation, it reflects 56% across c and 41% along c, a contrast of 15 points.", "Between 0.5 and 5 eV, a small sphere of it in water absorbs with its most prominent peak at 3.08 eV, where its cross-section for each volume is 37 μm² per μm³ and ε is −0.28 + 7.3i for the polarisation that absorbs most. By 5 eV that cross-section has risen further, to 46. The sphere's plasmon needs ε₁ near −3.5 and a small ε₂.", "From 5.07 eV to 7.23 eV, ε₁ is negative for one polarisation and positive for another, and that is the widest of several such stretches. But to count as hyperbolic it has to be larger in size than ε₂ in both, and no such range is 0.05 eV wide. Within that stretch it comes nearest at 6.04 eV, where ε is −2.0 + 4.7i across c and 2.8 + 4.9i along c.", "The remaining notes are on the crystal's structure and ground state.", "Another structure of this formula, one from the Materials Project in space group I4/mmm too but with its atoms arranged differently, lies 106 meV per atom below the crystal."]}, "run_times": {"this_property": ["r²SCAN single point with independent-particle optics (5 atoms, 600 k-points, 85 bands, k·p interpolation between the k-points): 55 s on 4 vCPUs (AMD EPYC)."]}}